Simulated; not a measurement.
{"formula": "KCaNpBr6", "space_group": "P-31c", "property": "refractive index and optical absorption", "method": {"name": "r²SCAN+rVV10 by independent particles, moved to HSE06's gap, without excitons, local fields, phonons or spin–orbit coupling", "program": "dft", "known_error": "We have no test on magnets, and in our tests on 54 other crystals with direct gaps over 1.2 eV, it missed the refractive index measured below the gap by 3% on average."}, "notes": ["In a magnet one shift for all transitions is crude, and those within an ion's own shell, which colour many such crystals, are missing. Its magnetic order, with its orbitals, has less symmetry than the given structure, and so adds to any difference between polarisations. Domains, or warmth, would average that part out. With Np, spin–orbit coupling could lower the edge by anything from almost nothing to about 1.2 eV, and no value from this spectrum is corrected for that. If p, d or f levels of Np form a band edge, spin–orbit coupling mixes them, which can brighten a weak or forbidden transition, though not one that parity forbids, and can shrink the spread between polarisations. r²SCAN+rVV10 misplaces the f levels of Np, so the transitions from or to them are unreliable.", "Spin–orbit coupling, which is left out, splits a partly filled f shell, and may change the gap and this spectrum markedly.", "The onsets share the error of HSE06's gap. We have no test on such magnets, and in our tests on four magnetic dioxides of actinides HSE06 missed the measured gap by 0.3 eV on average.", "The remaining notes are on the crystal's structure and ground state.", "A partly filled 5f shell has several states in r²SCAN, and a calculation can end in one that is up to 0.1 eV per atom above the lowest, with another gap and another ranking of the magnetic orders.", "The ground state's moments on neptunium are the spins alone, without the orbital moments that spin–orbit coupling brings. The real moments on neptunium, and their order, may be quite different, or they may vanish.", "r²SCAN puts the filled 5f levels of neptunium too high and the empty ones too low, so the real gap may be much wider than r²SCAN's, as it was by 1.5 to 2 eV in our tests of three dioxides.", "r²SCAN+rVV10 can choose the wrong magnetic order, or give one to a crystal that really has none."], "caution": "Some of these results are doubtful; see the notes after them.", "structure": {"cell": {"a": 7.481, "c": 13.536}, "sites": [["K", "2b", 0, 0, 0], ["Ca", "2c", "1/3", "2/3", 0.25], ["Np", "2d", "2/3", "1/3", 0.25], ["Br", "12i", -0.0017, 0.3643, 0.6292]], "relaxed_in": "r²SCAN+rVV10", "starting_structure": "a calculated one from the Alexandria database"}, "values": {"refractive_index_at_long_wavelengths": 1.7, "electronic_permittivity": 2.9, "refractive_index_at_589_nm": 1.73, "refractive_index_at_589_nm_by_polarisation": {"across c": 1.74, "along c": 1.71}, "birefringence_at_long_wavelengths": 0.033, "birefringence_at_589_nm": 0.038, "abbe_number": 38, "onset_of_direct_absorption_at_1_per_μm_eV": 4.8, "onset_above_band_gap_eV": 0.95, "onset_of_direct_absorption_at_10_per_μm_eV": 5.13, "direct_absorption_at_589_nm_per_μm": 0, "efficiency_of_an_ideal_solar_cell_0.5_μm_thick_by_direct_absorption_percent": 0.0}, "ground_state": {"method": "r²SCAN+rVV10", "program": "dft", "energy_above_hull_meV_per_atom": 45, "magnetic_order": "antiferromagnetic"}, "notes_on_the_results": {"notes": ["Every transition is moved up by 1.89 eV, which makes the least direct gap 3.85 eV, as in HSE06. That is also its band gap.", "The transition across r²SCAN+rVV10's least direct gap is forbidden or nearly so: its Kane energy 2|p|²/m is under 0.01 eV. No transition at that point up to 3.0 eV higher has a mean Kane energy of 1 eV.", "Direct absorption that is under 1 per μm, but can still matter in a thick piece, begins at the least direct gap of 3.85 eV.", "Some polarisation reaches 1 per μm at 4.69 eV, and at 5.11 eV all of them do, a spread of 0.41 eV. By axis, it is first reached at 4.79 eV across c and 5.03 eV along c. In between, the strongest absorption falls back to 0.39 per μm, at 4.76 eV.", "Up to 11 eV, the mean ε₂, smoothed by 0.1 eV, has peaks of 1.6 at 5.3 eV, 3.9 at 8.1 eV and 3.6 at 8.9 eV.", "The order of its spins splits polarisations that the given structure makes alike, so the spread of the onsets is unsure, and the birefringence may owe something to that order.", "The remaining notes are on the crystal's structure and ground state.", "In its magnetic order, a distortion strains the crystal by up to 0.6% and shifts atoms by up to 0.03 Å, which is averaged out in the structure that is given."]}, "run_times": {"this_property": ["HSE06 single point with band energies, 2 runs (36 atoms, 4 k-points, bands at 6 k-points, spin-polarised): 26 min each on 32 vCPUs (Intel Xeon).", "PBEsol+U single point, 2 runs (36 atoms, 2 k-points, spin-polarised): 37 s to 1.8 min each on 4 vCPUs (Intel Xeon).", "PBEsol+U single point (36 atoms, 2 k-points, spin-polarised): 1.8 min on 16 vCPUs (Intel Xeon).", "PBEsol+U search for the lowest filling of the orbitals (36 atoms, 2 k-points, spin-polarised, light settings): 3.5 min on 4 vCPUs (Intel Xeon).", "r²SCAN+rVV10 single point with independent-particle optics, with its SCF unconverged, 2 runs (36 atoms, 45 k-points, spin-polarised): 13 min (289 empty bands) and 14 min (1 k-point for the optics, 142 empty bands) on 16 vCPUs (Intel Xeon).", "r²SCAN+rVV10 single point with independent-particle optics, 2 runs (36 atoms, 45 k-points, spin-polarised): 4.8 min (1 k-point for the optics, 142 empty bands) and 81 min (289 empty bands, k·p interpolation between the k-points) on 16 vCPUs (Intel Xeon).", "Together these used 58 vCPU-hours."]}}